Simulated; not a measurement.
{"formula": "BaCu2SnS4", "space_group": "P3_121", "property": "point defect", "of": {"defect": "F on S's site", "site": ["S", "6c", 0.0601, 0.5582, 0.0469]}, "method": {"name": "r²SCAN supercell at one k-point, searched from several starting structures in PBEsol, corrected for its size, and set against HSE06's band edges", "program": "VASP 6.6.1, with our DFT code for the band edges and the permittivity, and pydefect 0.10.1 for the correction"}, "notes": ["F₂ is taken as no richer than at 1000 K and 1 bar, and all else is at 0 K.", "Only the nearest neighbours are listed, so longer bonds may be left out.", "The remaining notes are on the crystal's structure and ground state.", "r²SCAN puts Cu's and Ag's filled d levels too high, so such a compound's gap is typically 0.6 to 1.1 eV too narrow, and can close."], "caution": "Some of these results are doubtful; see the notes after them.", "structure": {"cell": {"a": 6.389, "c": 15.718}, "sites": [["Ba", "3a", 0.4261, 0, "1/3"], ["Cu", "6c", 0.0635, 0.4321, 0.4214], ["Sn", "3b", 0.2945, 0, "5/6"], ["S", "6c", 0.0601, 0.5582, 0.0469], ["S", "6c", 0.1124, 0.7653, 0.502]], "relaxed_in": "r²SCAN", "starting_structure": "a calculated one from the Materials Project"}, "values": {"host_band_gap_eV": 1.6, "stable_charges": [1, -1], "transition_levels": [{"charges": "+1/-1", "above_valence_band_eV": 0.88, "below_conduction_band_eV": 0.72}], "formation_energy_with_fermi_level_at_valence_band_top_eV": {"+1": 0.88, "0": 2.08, "-1": 2.64}, "formation_energy_with_fermi_level_in_mid_gap_eV": 1.68, "growth_for_these_energies": {"favours_the_defect": "most", "chemical_potentials_from_elements_at_0_K_eV": {"F": -4.25, "S": -0.84}, "in_equilibrium_with": ["elemental Cu", "solid Cu₃SnS₄ from Alexandria", "solid SnS from the Materials Project", "solid Ba₂SnS₃F₂ from the Materials Project"]}}, "ground_state": {"method": "r²SCAN", "program": "our DFT code", "energy_above_hull_meV_per_atom": 0, "magnetic_order": "none"}, "notes_on_the_results": {"notes": ["Charges from +1 to −1 were calculated, in a supercell of 72 atoms whose images lie 11.1 Å apart. There, at one mean-value k-point, away from Γ, VASP relaxed 14 defect structures with PBEsol, and then, with r²SCAN, the best at each charge that the defect held. A relaxation stops, often at its first step in the second functional, once it is predicted to gain under 4 meV more in the first or 8 meV in the second, and that gain is counted. One that runs out of steps may have up to 50 meV left. The size correction (after Kumagai and Oba) uses a static permittivity of 11.2 to 11.8 by axis. Of two sites it is on the one that is lowest at a charge of +1, by 0.07 eV in PBEsol. Its other charges were started only there, and on another site its levels may differ.", "Aligned by the mean electrostatic potential, HSE06's valence-band top lies 0.64 eV below r²SCAN's, and its conduction-band bottom 0.18 eV above r²SCAN's, whose gap is 0.77 eV with the supercell's settings. These values leave out spin–orbit coupling, which narrows the ground state's gap by 0.02 eV. Unless it is said below, a deep level stays put while those edges move, so its depth changes by that edge's shift.", "The level (+1/−1) takes more than one electron at once (negative U), and there the charge 0 lies 0.32 eV higher.", "At a charge of +1, it has 1 Sn at 2.02 Å and 1 Ba at 3.19 Å, where S had 2 Cu at 2.32 to 2.37 Å, 1 Sn at 2.43 Å and 2 Ba at 3.24 to 3.32 Å (of which 1 Ba is now 3.51 Å away and 2 Cu are now 3.09 to 3.17 Å away), and lies 0.6 Å off the site. At a charge of −1, it has 1 Cu at 2.04 Å and 1 Ba at 2.48 Å, where S had 2 Cu at 2.32 to 2.37 Å, 1 Sn at 2.43 Å and 2 Ba at 3.24 to 3.32 Å (of which 1 Ba is now 4.33 Å away, 1 Cu is now 3.62 Å away and 1 Sn is now 3.35 Å away), and lies 1.6 Å off the site.", "The following capture's numbers are only for information, and aren't settled, since its level may in truth be shallow. At a charge of 0 the defect can capture an electron from the conduction-band bottom, which frees 1.04 eV. The atoms then rearrange, by 11.0 amu^½ Å in mass-weighted distance, and give 0.95 eV to phonons, so the emission peaks at 0.09 eV. Of that relaxation, 0.03 eV is the correction for the cell's size, mostly for the ions' polarisation beyond it. The motion and its forces are only those within the cell. An atom moves by 1.5 Å or more, so that distance is too long if a like site lies nearer. By the forces that set off that motion, the phonons' mean energy is 20 meV, and so the Huang–Rhys factor is 48. That makes the band 0.32 eV wide at half its height in the cold, and 0.53 eV at 300 K. The two states' parabolas cross 0.00 eV up, which is the classical barrier to capture without light. Any error in HSE06's gap passes into these energies. This capture is at the level (0/−1), 0.56 eV above the valence-band top and 1.04 eV below the conduction-band bottom. That isn't among the levels above, since the state at a charge of 0 misses being stable by 0.32 eV where it comes nearest. In that state, with one unpaired electron and 42% of the atoms' spin on one Sn and one S, it has 1 Sn at 2.29 Å, 1 Cu at 2.37 Å and 1 Ba at 2.66 Å, where S had 2 Cu at 2.32 to 2.37 Å, 1 Sn at 2.43 Å and 2 Ba at 3.24 to 3.32 Å (of which 1 Ba is now 3.73 Å away and 1 Cu is now 3.07 Å away), and lies 0.7 Å off the site.", "These further numbers aren't settled. At a charge of 0 the search for a trapped electron found one that is bound by 0.42 eV, but only 23% of it lies on its leading atom. The distortion that traps the electron costs 0.58 eV, so that its light would peak at 0.61 eV."], "on_the_method": {"known_error": "Twenty donors' levels were 0.15 eV from measured ones on average, but the seven deeper than 0.1 eV were 0.4 off and the worst 1.4; formation energies were 0.5 eV off for Schottky and Frenkel pairs, nearly all in halides, and a like calculation of neutral oxygen vacancies was 0.8 eV off."}}, "run_times": {"this_property": ["Our DFT code, HSE06 single point with band energies (24 atoms, 36 k-points, bands at 1 k-point): 5.0 min on 16 vCPUs (AMD EPYC).", "Our DFT code, r²SCAN single point with band energies (24 atoms, 50 k-points, bands at 4 k-points): 34 s on 4 vCPUs (AMD EPYC).", "Our DFT code, r²SCAN DFPT Γ-point phonons, permittivity and Born charges with their ground state (24 atoms, 72 k-points, further k-points of its own for the field's response): 6.9 min on 16 vCPUs (Intel Xeon 6975P-C).", "pydefect, finite-size charge corrections, 26 runs: 2 to 5 s each on 4 vCPUs (AMD EPYC), summing to 89 s.", "Its runs, timed or not, include those on the perfect crystal, and any on an element, but not those behind its hull of competing phases."]}}